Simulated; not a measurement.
{"formula": "ZnBeS2", "space_group": "Pna2_1", "property": "electric field gradients and quadrupole couplings", "method": {"name": "r²SCAN", "program": "dft", "known_error": "In our tests on 74 crystals, 83 quadrupole couplings of various elements lay typically 10% from the measured ones, and within 25% four times in five, though small ones can be far off."}, "notes": ["The gradients are for atoms at rest. Vzz is the tensor's principal value of largest size. A coupling is the size of eQVzz/h, for the isotope's tabulated quadrupole moment Q (Stone, IAEA, INDC(NDS)-0833, 2021). A site's number counts its element's sites in the structure's order.", "The remaining notes are on the crystal's structure and ground state.", "The gap in r²SCAN is typically 20 to 30% too narrow, by our tests."], "values": {"sites": {"Zn": {"Vzz_1e21_V_per_m2": 0.52, "asymmetry": 0.75, "Vzz_axis": "at 47° to its shortest bond (to S)", "isotope": "67Zn", "quadrupole_coupling_size_MHz": 1.53, "highest_NQR_line_MHz": 0.423}, "Be": {"Vzz_1e21_V_per_m2": 0.027, "asymmetry": 0.36, "isotope": "9Be", "quadrupole_coupling_size_MHz": 0.034, "highest_NQR_line_MHz": 0.017}, "S1": {"Vzz_1e21_V_per_m2": -0.86, "asymmetry": 0.55, "isotope": "33S", "quadrupole_coupling_size_MHz": 1.45, "highest_NQR_line_MHz": 0.759}, "S2": {"Vzz_1e21_V_per_m2": -1.07, "asymmetry": 0.54, "isotope": "33S", "quadrupole_coupling_size_MHz": 1.8, "highest_NQR_line_MHz": 0.941}}}, "structure": {"cell": {"a": 6.238, "b": 7.251, "c": 5.95}, "sites": [["Zn", "4a", 0.0877, 0.1239, 0], ["Be", "4a", 0.077, 0.6255, 0.0015], ["S", "4a", 0.0669, 0.6096, 0.6447], ["S", "4a", 0.0988, 0.1404, 0.6093]], "relaxed_in": "r²SCAN", "starting_structure": "a calculated one from the Alexandria database"}, "ground_state": {"method": "r²SCAN", "program": "dft", "energy_above_hull_meV_per_atom": 14, "magnetic_order": "none"}, "run_times": {"this_property": ["r²SCAN single point with electric field gradients (16 atoms, 150 k-points): 21 s on 4 vCPUs (AMD EPYC)."]}}